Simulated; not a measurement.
{"material": "Hf0.5Zr0.5O2 with Dy on 6.25% of the cation sites and compensating vacancies on 1.56% of the O sites, stress-free", "series": ["Hf0.5Zr0.5O2 with 2 X on cation sites and 1 anion vacancy, in a cell of 32 formula units, stress-free: the element X changes", "Fluorite oxides with 2 Dy on cation sites and 1 anion vacancy, in a cell of 32 formula units, stress-free: the host changes", "Hf0.5Zr0.5O2 with 2n Dy on cation sites and n anion vacancies, in a cell of 32 formula units, stress-free: the number n changes"], "method": "Plane-wave PAW DFT in our DFT code, with static nuclei, in a neutral periodic cell of 32 formula units, Hf15Zr15Dy2O63. Structures were searched with the learned potential PET-MAD, which also proposed the steps, and relaxed on r²SCAN+rVV10's forces at the k-point (¼, ¼, ¼). Values in r²SCAN, PBEsol and LDA are each relaxed again in that functional, on its own lattice, and HSE06's are single points on the r²SCAN+rVV10 structures. Energies, gaps and charges are taken on four k-points that include Γ, after a search for lower electronic states, which also tries spin in the main method, and in the others if the gap is narrow. A gap is between the last filled and the first empty level there, a defect's included. The smooth cutoff is centred at 570 eV, or 510 eV in HSE06. The cell's edges are free and its angles held, but for the monoclinic phase's own. The polar phase's long axis is a, its polar and spacer layers alternate along b, and its polar axis is c. Space groups are those of the pure oxides. Each phase was tested for a plateau by relaxing its atoms further, towards 0.001 eV/Å, and then its cell if they moved, and any fall of over 0.5 meV per formula unit was kept. The cations are in one fixed quasi-random arrangement. The 4f shell of Dy is held in the core. Coordinations are Hoppe's effective ones, with their weighted bond lengths. PET-MAD tried each compensating vacancy or guest anion on each site in turn, separately in each stress-free phase. The search for the tetragonal phase leans against forms in which Hf and Zr lose their eighth bond, and of two searches for a sevenfold phase, one that keeps it whole is preferred to one that half collapses. Two cells' levels are lined up by the mean electrostatic potential at their O atoms. There is no vibrational, surface or interface energy.", "known_errors": ["The checks against measurements give mean differences, for r²SCAN+rVV10 unless another method is named. Our marks were set beforehand. A value's is in brackets, and changes between compositions or stresses have to be within 50% of their size, with 80% going the right way.", "The polar phase's lattice constants, against measured ones of HfO2 with Ce, Y or Zr and of ZrO2: 0.6% off on 16 values (mark 1%). This met our marks.", "The HSE06 gap, against a film of Hf0.5Zr0.5O2: 6% too high on 1 value (mark 10%). This met our marks.", "The tetragonal phase's energy over the monoclinic's at 0 K, against the heats of that change in hot HfO2 and ZrO2: 28% too high on 2 values (mark 30%); the change is 98% off. This missed our marks.", "Whether the dopants with which one lab found a high remanent polarisation (Y, La, Sr, Ba, Nd, Sm and Er) favour polar over monoclinic HfO2, at 6.25%, more than those with a low one (Al, Ga, In, Mg, Co and Ni): 42 of 42 pairs go the right way. This met our marks. The order within either group wasn't tested.", "Which way HfO2's phases move with more Y, Sr, Ba, Mg or Ce, against experiment: 5 of 6 go the right way. This met our marks. The wrong one is Mg's.", "Other dopants weren't checked, nor the effects of vacancies or strain.", "VASP's r²SCAN+rVV10 differs by 6% on 23 energies (of 36 meV per formula unit on average).", "In undoped crystals, on 33 energies (of 47 meV per formula unit on average), the differences from the RPA are 6% for r²SCAN+rVV10, 33% for r²SCAN, 13% for PBEsol, 35% for LDA and 50% for HSE06.", "A doped cell's stress-free phases are searched twice, the second time harder. So a lower form may remain.", "Another quasi-random arrangement of the dopants changed 84 energies between phases by 24% on average, and 28 meV per formula unit at most."], "energy_over_the_polar_phase_meV_per_formula_unit": {"monoclinic (P2₁/c)": {"r²SCAN+rVV10": -27.6, "r²SCAN": -45.5, "PBEsol": -45.6, "LDA": -32.1, "HSE06": -57.9, "methods_agree_on_the_sign": "yes"}, "antipolar orthorhombic (Pbca)": {"r²SCAN+rVV10": -12.7, "r²SCAN": -9.2, "PBEsol": -10.0, "LDA": -11.9, "HSE06": -6.4, "methods_agree_on_the_sign": "yes"}, "tetragonal (P4₂/nmc)": {"r²SCAN+rVV10": 18.9, "r²SCAN": 24.5, "PBEsol": 17.8, "LDA": 1.5, "HSE06": 22.2, "methods_agree_on_the_sign": "too close to tell"}}, "lowest_of_these": {"r²SCAN+rVV10": "monoclinic", "r²SCAN": "monoclinic", "PBEsol": "monoclinic", "LDA": "monoclinic", "HSE06": "monoclinic"}, "r²SCAN+rVV10_over_the_polar_phase_in_two_other_quasi_random_arrangements_searched_once_meV_per_formula_unit": [{"monoclinic": -31.8, "antipolar": -17.1, "tetragonal": 15.9}, {"monoclinic": -29.8, "antipolar": -13.0, "tetragonal": 15.4}], "changes": {"from": "Hf0.5Zr0.5O2, stress-free", "the monoclinic (P2₁/c) phase's energy over the polar phase's, in meV per formula unit": {"r²SCAN+rVV10": 11.3, "r²SCAN": 10.2, "PBEsol": 10.8, "LDA": 12.1, "HSE06": 7.7, "methods_agree_on_the_sign": "yes"}, "the antipolar orthorhombic (Pbca) phase's energy over the polar phase's, in meV per formula unit": {"r²SCAN+rVV10": 4.1, "r²SCAN": 3.8, "PBEsol": 4.0, "LDA": 4.0, "HSE06": 4.1, "methods_agree_on_the_sign": "yes"}, "the tetragonal (P4₂/nmc) phase's energy over the polar phase's, in meV per formula unit": {"r²SCAN+rVV10": -35.0, "r²SCAN": -31.9, "PBEsol": -32.7, "LDA": -37.7, "HSE06": -32.0, "methods_agree_on_the_sign": "yes"}, "the polar phase's gap, in eV": {"r²SCAN+rVV10": -0.81, "r²SCAN": -0.74, "PBEsol": -0.65, "LDA": -0.71, "HSE06": -0.84, "methods_agree_on_the_sign": "yes"}, "the polar phase's last filled and first empty levels, in eV": {"HSE06": [0.0, -0.84]}}, "phases": {"polar orthorhombic (Pca2₁)": {"search": "PET-MAD relaxed 91 starts, of which 91 kept this phase, and r²SCAN+rVV10 refined 18.", "r²SCAN+rVV10": {"a_b_c_A": [5.265, 5.056, 5.092], "volume_per_cation_site_A3": 33.88, "by_element": {"Dy": {"coordination": 6.4, "bond_A": 2.27, "bader_charge_e": 2.19}, "Hf": {"coordination": 6.7, "bond_A": 2.131, "bader_charge_e": 2.73}, "Zr": {"coordination": 6.6, "bond_A": 2.142, "bader_charge_e": 2.69}, "O": {"coordination": 3.4, "bond_A": 2.14, "bader_charge_e": -1.36}}, "mean_anion_shifts_from_fluorite_A": {"tetragonal_along_a": 0.345, "polar_along_c": 0.273, "antipolar_along_c": 0.27}, "rms_shift_from_the_pure_phase_A": 0.1}, "r²SCAN": {"a_b_c_A": [5.281, 5.068, 5.107]}, "PBEsol": {"a_b_c_A": [5.256, 5.051, 5.085]}, "LDA": {"a_b_c_A": [5.209, 5.013, 5.043]}, "gap_eV": {"r²SCAN+rVV10": 3.77, "r²SCAN": 3.84, "PBEsol": 3.38, "LDA": 3.34, "HSE06": 4.88}, "lowest_sites_found": [{"what": "anion vacancy", "bonded_sites": ["Dy", "Hf", "Zr"], "nearest_dopant_A": 2.0}]}, "monoclinic (P2₁/c)": {"search": "PET-MAD relaxed 91 starts, of which 91 kept this phase, and r²SCAN+rVV10 refined 17.", "r²SCAN+rVV10": {"a_b_c_A": [5.311, 5.149, 5.21], "angles_deg": [90.0, 90.0, 99.2], "volume_per_cation_site_A3": 35.16, "by_element": {"Dy": {"coordination": 6.8, "bond_A": 2.276, "bader_charge_e": 2.2}, "Hf": {"coordination": 6.6, "bond_A": 2.123, "bader_charge_e": 2.72}, "Zr": {"coordination": 6.6, "bond_A": 2.138, "bader_charge_e": 2.68}, "O": {"coordination": 3.4, "bond_A": 2.137, "bader_charge_e": -1.35}}}, "r²SCAN": {"a_b_c_A": [5.338, 5.169, 5.211], "angles_deg": [90.0, 90.0, 99.4]}, "PBEsol": {"a_b_c_A": [5.31, 5.148, 5.2], "angles_deg": [90.0, 90.0, 99.5]}, "LDA": {"a_b_c_A": [5.257, 5.103, 5.166], "angles_deg": [90.0, 90.0, 99.5]}, "gap_eV": {"r²SCAN+rVV10": 4.15, "r²SCAN": 4.2, "PBEsol": 3.7, "LDA": 3.65, "HSE06": 5.26}, "last_filled_and_first_empty_levels'_shifts_from_the_polar_phase_eV": {"HSE06": [0.05, 0.43]}, "lowest_sites_found": [{"what": "anion vacancy", "bonded_sites": ["Hf", "Hf", "Zr"], "nearest_dopant_A": 3.6}]}, "antipolar orthorhombic (Pbca)": {"search": "PET-MAD relaxed 91 starts, of which 91 kept this phase, and r²SCAN+rVV10 refined 18.", "r²SCAN+rVV10": {"a_b_c_A": [5.255, 5.029, 5.095], "volume_per_cation_site_A3": 33.66, "by_element": {"Dy": {"coordination": 6.4, "bond_A": 2.267, "bader_charge_e": 2.19}, "Hf": {"coordination": 6.8, "bond_A": 2.133, "bader_charge_e": 2.73}, "Zr": {"coordination": 6.7, "bond_A": 2.146, "bader_charge_e": 2.69}, "O": {"coordination": 3.4, "bond_A": 2.142, "bader_charge_e": -1.36}}}, "r²SCAN": {"a_b_c_A": [5.264, 5.044, 5.11]}, "PBEsol": {"a_b_c_A": [5.247, 5.024, 5.088]}, "LDA": {"a_b_c_A": [5.206, 4.985, 5.044]}, "gap_eV": {"r²SCAN+rVV10": 3.91, "r²SCAN": 4.0, "PBEsol": 3.51, "LDA": 3.46, "HSE06": 5.02}, "last_filled_and_first_empty_levels'_shifts_from_the_polar_phase_eV": {"HSE06": [-0.09, 0.05]}, "lowest_sites_found": [{"what": "anion vacancy", "bonded_sites": ["Dy", "Hf", "Zr"], "nearest_dopant_A": 2.0}]}, "tetragonal (P4₂/nmc)": {"search": "PET-MAD relaxed 91 starts, of which 91 kept this phase, and r²SCAN+rVV10 refined 18.", "r²SCAN+rVV10": {"a_b_c_A": [5.169, 5.082, 5.091], "volume_per_cation_site_A3": 33.43, "by_element": {"Dy": {"coordination": 7.7, "bond_A": 2.324, "bader_charge_e": 2.22}, "Hf": {"coordination": 6.6, "bond_A": 2.138, "bader_charge_e": 2.73}, "Zr": {"coordination": 6.9, "bond_A": 2.162, "bader_charge_e": 2.7}, "O": {"coordination": 3.4, "bond_A": 2.159, "bader_charge_e": -1.36}}, "rms_shift_from_the_pure_phase_A": 0.13, "share_of_Hf_and_Zr_with_eight_bonds_of_those_that_vacancies_allow": 0.99}, "r²SCAN": {"a_b_c_A": [5.194, 5.094, 5.103]}, "PBEsol": {"a_b_c_A": [5.153, 5.074, 5.084]}, "LDA": {"a_b_c_A": [5.089, 5.033, 5.046]}, "gap_eV": {"r²SCAN+rVV10": 4.65, "r²SCAN": 4.68, "PBEsol": 4.1, "LDA": 4.05, "HSE06": 5.8}, "last_filled_and_first_empty_levels'_shifts_from_the_polar_phase_eV": {"HSE06": [-0.1, 0.82]}, "lowest_sites_found": [{"what": "anion vacancy", "bonded_sites": ["Hf", "Hf", "Zr", "Zr"], "nearest_dopant_A": 4.0}]}, "non-polar orthorhombic (Pbcn)": {"search": "PET-MAD relaxed 91 starts, of which 87 kept this phase, and r²SCAN+rVV10 refined 18.", "not_found": "In r²SCAN+rVV10 it relaxed to a structure nearer to the polar phase. It ended 0.10 Å rms from the pure polar phase, with 0 atoms over 0.7 Å from its sites, and 6% of the way to another variant of it. That end lies at +0.3 meV per formula unit from the polar phase."}}, "r²SCAN+rVV10_structure_of_the_polar_phase": {"cell_A": [[10.53, 0.0, 0.0], [0.0, 10.111, 0.0], [0.0, 0.0, 10.184]], "fractional_positions": {"Dy": "0.0116 0.0049 0.0025; 0.2355 0.5123 0.2570", "Hf": "0.0156 0.0098 0.4987; 0.9809 0.2414 0.7500; 0.0154 0.5095 0.5034; 0.9847 0.7414 0.2503; 0.2644 0.2408 0.5025; 0.2660 0.7442 0.5019; 0.5017 0.2369 0.2593; 0.4855 0.2415 0.7515; 0.5142 0.5099 0.9965; 0.5134 0.5120 0.4963; 0.4843 0.7438 0.2486; 0.7335 0.0091 0.7517; 0.7649 0.2431 0.0002; 0.7673 0.2418 0.5024; 0.7667 0.7383 0.9965", "Zr": "0.9827 0.2446 0.2513; 0.0144 0.5092 0.9999; 0.9827 0.7404 0.7495; 0.2349 0.0119 0.2538; 0.2323 0.0058 0.7445; 0.2597 0.2327 0.9821; 0.2341 0.5082 0.7491; 0.2651 0.7417 0.9982; 0.5160 0.0080 0.0028; 0.5163 0.0064 0.5026; 0.4850 0.7411 0.7498; 0.7403 0.0071 0.2498; 0.7325 0.5116 0.2495; 0.7320 0.5075 0.7477; 0.7663 0.7431 0.5000", "O": "0.1430 0.1529 0.1283; 0.1168 0.1484 0.3766; 0.1308 0.1454 0.6223; 0.1203 0.1494 0.8664; 0.0661 0.4062 0.1769; 0.1758 0.4071 0.4456; 0.0623 0.4122 0.6871; 0.1879 0.4125 0.9397; 0.1269 0.6559 0.1230; 0.1150 0.6486 0.3793; 0.1348 0.6442 0.6246; 0.1160 0.6401 0.8730; 0.0700 0.9131 0.2002; 0.1875 0.9166 0.4387; 0.0641 0.9099 0.6778; 0.1893 0.9054 0.9205; 0.3860 0.1410 0.1265; 0.3714 0.1115 0.3755; 0.3851 0.1093 0.6244; 0.3681 0.1002 0.8724; 0.4160 0.3551 0.4049; 0.3152 0.3370 0.6810; 0.4285 0.3427 0.9273; 0.3872 0.6104 0.1224; 0.3723 0.6194 0.3804; 0.3825 0.6042 0.6250; 0.3670 0.6062 0.8738; 0.3226 0.8509 0.1738; 0.4328 0.8464 0.4264; 0.3192 0.8399 0.6769; 0.4379 0.8396 0.9298; 0.6379 0.1445 0.1286; 0.6213 0.1435 0.3809; 0.6354 0.1455 0.6292; 0.6130 0.1446 0.8788; 0.5507 0.4087 0.1743; 0.6728 0.4038 0.4242; 0.5627 0.4069 0.6725; 0.6784 0.4077 0.9272; 0.6327 0.6447 0.1245; 0.6154 0.6454 0.3741; 0.6312 0.6423 0.6225; 0.6171 0.6442 0.8741; 0.5673 0.9143 0.1834; 0.6843 0.9097 0.4300; 0.5665 0.9105 0.6810; 0.6836 0.9112 0.9319; 0.8794 0.1158 0.1313; 0.8672 0.1067 0.3793; 0.8835 0.1052 0.6252; 0.8587 0.1127 0.8714; 0.8111 0.3462 0.1779; 0.9272 0.3447 0.4306; 0.8154 0.3406 0.6778; 0.9334 0.3384 0.9307; 0.8814 0.6071 0.1244; 0.8657 0.6062 0.3740; 0.8820 0.6056 0.6244; 0.8632 0.5982 0.8738; 0.8210 0.8430 0.1732; 0.9330 0.8413 0.4302; 0.8137 0.8408 0.6799; 0.9284 0.8268 0.9239"}}, "run_times": ["one phase's search with PET-MAD, and its r²SCAN+rVV10 relaxations in our DFT code, 20 runs (95 atoms): 442 to 3,241 s each on 8 vCPUs (AMD EPYC).", "tighter r²SCAN+rVV10 relaxations of the phases in our DFT code, 12 runs (95 atoms): 57 to 255 s each on 8 vCPUs (AMD EPYC, Intel Xeon).", "r²SCAN+rVV10 single points in our DFT code, with a search for lower electronic states and Bader charges (95 atoms): 1,478 s on 16 vCPUs (AMD EPYC).", "the phases, bands and saddle relaxed again in r²SCAN, in our DFT code, with steps from PET-MAD (95 atoms): 2,335 s on 8 vCPUs (AMD EPYC).", "tighter r²SCAN relaxations of the phases in our DFT code (95 atoms): 249 s on 8 vCPUs (AMD EPYC).", "r²SCAN single points in our DFT code, with a search for lower electronic states (95 atoms): 328 s on 16 vCPUs (AMD EPYC).", "the phases, bands and saddle relaxed again in PBEsol, in our DFT code, with steps from PET-MAD (95 atoms): 1,458 s on 8 vCPUs (AMD EPYC).", "tighter PBEsol relaxations of the phases in our DFT code (95 atoms): 166 s on 8 vCPUs (AMD EPYC).", "PBEsol single points in our DFT code, with a search for lower electronic states (95 atoms): 594 s on 16 vCPUs (Intel Xeon).", "the phases, bands and saddle relaxed again in LDA, in our DFT code, with steps from PET-MAD (95 atoms): 2,527 s on 8 vCPUs (AMD EPYC).", "tighter LDA relaxations of the phases in our DFT code (95 atoms): 133 s on 8 vCPUs (AMD EPYC).", "LDA single points in our DFT code, with a search for lower electronic states (95 atoms): 326 s on 16 vCPUs (AMD EPYC).", "HSE06 single points in our DFT code, with a search for lower electronic states (95 atoms): 72 s on one H200.", "r²SCAN+rVV10 single points in our DFT code, with a search for lower electronic states, 2 runs (95 atoms): 173 to 410 s each on 16 vCPUs (AMD EPYC, Intel Xeon)."]}